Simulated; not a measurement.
{"formula": "TlPb2Cl6", "space_group": "P4_2/mnm", "property": "orbital make-up of the electronic states", "method": {"name": "r²SCAN+rVV10, with Löwdin's projections of the states", "program": "our DFT code", "known_error": "In our tests on 61 crystals, our DFT code and VASP agreed within 0.05 eV on a centre and 1 point on a share nine times in ten, but another choice of orbitals often changes a share by 10 to 60% of itself, and typically moves a centre by 0.1 eV, or by 0.3 for an early metal's d and 0.7 for a metal's p."}, "notes": ["Our DFT code projects the states on free atoms' orbitals, made orthogonal by Löwdin's method, and our own script averages over energy, so counts and shares are approximate.", "A shell's centre is the mean energy of the middle 80% of its filled states, over all its element's atoms, and its marks are the means around their 10% and 90% points. Its count includes its share of the bonds, so a formally empty shell has one too.", "Energies are from the Fermi level, and states are counted down to −17 eV. A shell may have gaps between its marks, so its centre is a mean and needn't be a level. Weight in a distant band can pull a mark far out, and the centre too.", "Densities of states are of both spins, and are converged to about 5%, except beside narrow peaks and in dips. Those at the Fermi level are averaged over about 0.1 eV, so beside a steep edge they take in its tail.", "The rest of the states lies in shells that aren't named, such as most elements' outer s, or in no orbital, as between the atoms.", "These states are calculated without spin–orbit coupling, which would split Pb 6p and Tl 6p.", "The remaining notes are on the crystal's structure and ground state.", "Without a U, r²SCAN+rVV10 can turn an insulating oxide or halide with moments into a metal.", "r²SCAN+rVV10 can give a metal moments that are too large, or that the real one lacks, and can choose the wrong order."], "caution": "The crystal's structure or ground state is in some doubt; see the notes after the results.", "structure": {"cell": {"a": 6.687, "c": 12.924}, "sites": [["Tl", "2a", 0, 0, 0], ["Pb", "4e", 0, 0, 0.3333], ["Cl", "4f", 0.2973, 0.2973, 0], ["Cl", "8j", 0.3004, 0.3004, 0.3367]], "relaxed_in": "r²SCAN+rVV10", "starting_structure": "a calculated one from the Alexandria database"}, "values": {"filled_shells": {"Tl 6s": {"electrons_per_atom": 1.5, "centre_eV": -4.42, "lower_mark_eV": -7.6, "upper_mark_eV": -0.2}, "Tl 6p": {"electrons_per_atom": 1.0, "centre_eV": null, "lower_mark_eV": null, "upper_mark_eV": -2.8}, "Pb 6s": {"electrons_per_atom": 2.0, "centre_eV": -6.83, "lower_mark_eV": -8.7, "upper_mark_eV": -1.3}, "Pb 6p": {"electrons_per_atom": 1.2, "centre_eV": null, "lower_mark_eV": null, "upper_mark_eV": -2.7}, "Cl 3p": {"electrons_per_atom": 5.4, "centre_eV": -2.76, "lower_mark_eV": -4.5, "upper_mark_eV": -1.7}}, "states_at_the_fermi_level_per_eV_per_atom": 0.23, "mean_states_per_eV_per_atom_in_ranges_from_the_fermi_level": {"−1.5 to 0 eV": 0.27, "−0.3 to 0 eV": 0.33, "0 to 0.3 eV": 0.26, "0 to 1.5 eV": 0.075}, "shares_at_the_fermi_level_percent": {"Cl 3p": 49, "Tl 6s": 40, "Pb 6p": 5, "Pb 6s": 2, "the rest": 4}, "states_at_the_fermi_level_per_eV_per_atom_of_its_element": {"Tl 6s": 0.85, "Tl 6p": 0.005, "Pb 6s": 0.019, "Pb 6p": 0.049, "Cl 3p": 0.17}}, "ground_state": {"method": "r²SCAN+rVV10", "program": "our DFT code", "energy_above_hull_meV_per_atom": 126, "magnetic_order": "antiferromagnetic", "kind_of_order_is_decided_in_this_method": false}, "notes_on_the_results": {"notes": ["Part of Tl 6p lies far down, among the s bands, which pull its lower mark down to −15.2 eV, and can pull its centre too, which comes out at −6.81 eV, so neither is given as a value.", "Part of Pb 6p lies far down, among the s bands, which pull its lower mark down to −15.2 eV, and can pull its centre too, which comes out at −5.27 eV, so neither is given as a value.", "Within 1.5 eV of the Fermi level the density of states, per eV and atom and averaged over about 0.1 eV, is highest (0.60) at −1.45 eV. It stays above half of that from −1.68 to −1.07 eV, which reaches beyond those 1.5 eV. Within 1.5 eV of the Fermi level it is lowest (0.000) at the upper end of that range.", "The remaining notes are on the crystal's structure and ground state.", "The magnetic order is undecided, since the lowest states are too close to rank with confidence."]}, "run_times": {"this_property": ["Our DFT code, r²SCAN+rVV10 single point with density of states, 3 runs (36 atoms, 245-point k-mesh for the density of states, spin-polarised): from 2.8 min to 8.2 min (both of those: 48 k-points) on 16 vCPUs, summing to 16 min."]}}